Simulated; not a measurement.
{"formula": "TaPd2", "space_group": "Immm", "property": "core-level shift in X-ray photoemission", "of": {"line": "Pd 3d", "reference": "palladium, in space group 225"}, "method": {"name": "r²SCAN without spin–orbit coupling, with a core electron lifted to the Fermi level on one atom in a supercell of 27 atoms, and the valence electrons relaxed (ΔSCF). Our own script subtracts the reference crystal's result", "program": "VASP 6.6.1", "known_error": "In our tests on 43 lines of metals it missed the measured shifts by 0.3 eV on average, and Pd's and Pt's in intermetallics were about 0.6 too high."}, "notes": ["A positive shift is a higher binding energy than the reference's. The initial-state part is from the level's depth in the ground state, and the screening part is positive where the hole is screened less well than in the reference. Satellites, vibrations and surfaces are left out.", "The level's depth is from the crystal's own cell, and the screening part from two runs of the supercell with the same settings, with the hole and without. There the hole's atom is a species of its own, and the others may have softer PAW files.", "The reference was calculated at its measured structure."], "caution": "The crystal's structure or ground state is in some doubt; see the notes after the results.", "values": {"binding_energy_from_the_fermi_level_eV": 336.57, "binding_energy_shift_eV": 1.49, "initial_state_part_eV": 0.96, "screening_part_eV": 0.53, "counted_from": "the Fermi level", "reference_counted_from": "the Fermi level"}, "structure": {"cell": {"a": 2.882, "b": 3.83, "c": 8.447}, "sites": [["Ta", "2a", 0, 0, 0], ["Pd", "4i", 0, 0, 0.335]], "relaxed_in": "r²SCAN", "starting_structure": "a measured one from the Crystallography Open Database"}, "ground_state": {"method": "r²SCAN", "program": "our DFT code", "energy_above_hull_meV_per_atom": 0, "magnetic_order": "none"}, "notes_on_the_results": {"notes": ["The remaining notes are on the crystal's structure and ground state.", "Learned potentials relaxed some other structures of this formula and put them higher, and DFT didn't calculate them, so one may still be lower."]}, "run_times": {"this_property": ["VASP, r²SCAN ground state with its core levels, 2 runs: 15 s (1 atom, 24×24×24 k-mesh) and 2.3 min (3 atoms, 4,608 k-points) on 16 vCPUs (AMD EPYC).", "VASP, r²SCAN ΔSCF core-level binding energy from a ground state and a core-hole run, 2 runs (27 atoms, 4×4×4 k-mesh): 4.9 to 7.4 min each on 16 vCPUs (AMD EPYC).", "Together these used 4.0 vCPU-hours.", "Its runs, timed or not, include those on its reference."]}}